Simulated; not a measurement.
{"formula": "SrZrPt2Ga2", "space_group": "P-3m1", "property": "plasma frequency and Fermi velocity", "method": {"name": "r²SCAN", "program": "The DFT code and BoltzTraP2 26.3.1", "known_error": "In our tests on 28 metals, its plasma frequencies missed the measured ones by 13% in the median and were mostly too high, most of all in the magnets Fe and FeSn, at 1.7 and 2.6 times the measured."}, "notes": ["BoltzTraP2 interpolated the bands from 523 irreducible k-points. The sums over the Fermi surface are at 300 K, without spin–orbit coupling. The plasma frequency is Drude's, unscreened. All electrons are taken to have one mean free path λ, which isn't calculated. Correlations that make electrons heavier are left out."], "values": {"plasma_frequency_eV": 4.05, "rms_fermi_velocity_1e5_m_per_s": 4.51, "resistivity_times_mean_free_path_1e-16_ohm_m2": 15.2, "lowest_plasma_frequency_eV": 3.03, "highest_plasma_frequency_eV": 4.47, "resistivity_times_mean_free_path_along_best_axis_1e-16_ohm_m2": 13.3, "resistivity_times_mean_free_path_along_worst_axis_1e-16_ohm_m2": 21.1}, "structure": {"cell": {"a": 4.426, "c": 7.375}, "sites": [["Sr", "1a", 0, 0, 0], ["Zr", "1b", 0, 0, 0.5], ["Pt", "2d", "1/3", "2/3", 0.3143], ["Ga", "2d", "1/3", "2/3", 0.6968]], "relaxed_in": "r²SCAN", "starting_structure": "a calculated one from the Alexandria database"}, "ground_state": {"method": "r²SCAN", "program": "dft", "energy_above_hull_meV_per_atom": 6, "magnetic_order": "none"}, "notes_on_the_results": {"notes": ["The plasma frequency is 4.47 eV in the ab plane and 3.03 along c, with a root mean square of 4.05. On their own k-mesh, these sums have 0.64 states per eV and atom at the Fermi level.", "The resistivity times λ is 13.3 × 10⁻¹⁶ Ω m² in the ab plane and 21.1 along c, with a harmonic mean of 15.2."]}, "run_times": {"this_property": ["r²SCAN single point with band energies, 2 runs (6 atoms, 450 k-points): 14 s (bands at 82 k-points) and 24 s (bands at 211 k-points) on 4 vCPUs (AMD EPYC).", "r²SCAN single point with band energies, 3 runs (6 atoms, 450 k-points): from 11 s to 14 s (both of those: bands at 320 k-points) on 16 vCPUs, summing to 38 s.", "BoltzTraP2, band interpolation and Boltzmann transport, 3 runs (6 atoms, 5 bands): from 6 s (82 irreducible k-points) to 10 s (523 irreducible k-points) on 4 vCPUs (AMD EPYC), summing to 22 s.", "Together these used 14 vCPU-minutes."]}}